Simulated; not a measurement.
{"formula": "ZnBe3Te4", "space_group": "P-43m", "property": "point defect", "of": {"defect": "interstitial Be"}, "method": {"name": "HSE06 supercell at one k-point, with the atoms held where r²SCAN left them after a search in PBEsol, and corrected for its size", "program": "VASP 6.6.1, with our DFT code for the band gap and the permittivities, and pydefect 0.10.1 for the correction", "known_error": "This sort of defect wasn't checked systematically, but donors' levels deeper than 0.1 eV were 0.3 eV from measured ones on average, and anion vacancies' 0.5 eV."}, "notes": ["Each charge's spin was chosen at a k-point that splits degenerate levels, and in PBEsol unless another came close there, so a higher one may be the true one. Only its likeliest places were calculated, so a lower one may have been missed. Only the nearest neighbours are listed, so longer bonds may be left out.", "The remaining notes are on the crystal's structure and ground state.", "The gap in r²SCAN is typically 20 to 30% too narrow, by our tests.", "With spin–orbit coupling a gap in r²SCAN is usually too narrow, so it needn't be nearer the real one than the gap without."], "caution": "Some of these results are doubtful; see the notes after them.", "values": {"host_band_gap_eV": 2.71, "stable_charges": [2, 1, 0], "further_charges_may_be_stable": true, "transition_levels": [{"charges": "+2/+1", "above_valence_band_eV": 1.02, "below_conduction_band_eV": 1.69}, {"charges": "+1/0", "above_valence_band_eV": 1.46, "below_conduction_band_eV": 1.25}]}, "structure": {"cell": {"a": 5.777}, "sites": [["Zn", "1a", 0, 0, 0], ["Be", "3c", 0, 0.5, 0.5], ["Te", "4e", 0.2595, 0.2595, 0.2595]], "relaxed_in": "r²SCAN", "starting_structure": "a calculated one, made by putting other elements into a structure from the Materials Project or the Crystallography Open Database and relaxing it with the learned potential PET-OMat"}, "ground_state": {"method": "r²SCAN", "program": "our DFT code", "energy_above_hull_meV_per_atom": 17, "magnetic_order": "none"}, "notes_on_the_results": {"notes": ["Charges from +2 to 0 were calculated, in a supercell of 48 atoms whose images lie 10.0 Å apart. There, at one mean-value k-point, away from Γ, VASP relaxed 16 defect structures with PBEsol, and then, with r²SCAN, the best at each charge that the defect held. A relaxation stops, often at its first step in the second functional, once it is predicted to gain under 4 meV more in the first or 8 meV in the second, and that gain is counted. One that runs out of steps may have up to 50 meV left. The size correction (after Kumagai and Oba) uses a static permittivity of 8.8.", "VASP then ran HSE06 on three of the defect's structures and on the perfect cell, with the atoms held. Those are the states that were stable in r²SCAN or might become so, and the hybrid hasn't tested any other charge. The valence-band top is the perfect cell's highest level, moved by r²SCAN's step from its k-point to the true top, and the gap of 2.7 eV is HSE06's by our DFT code. These values leave out spin–orbit coupling, which narrows the ground state's gap by 0.28 eV.", "As the Fermi level rises through the gap, the defect's charge goes from +2 to +1, then 0. (+2/+1) lies 1.02 eV above the valence-band top and 1.69 eV below the conduction-band bottom. (+1/0) lies 1.46 eV above the valence-band top and 1.25 eV below the conduction-band bottom. No negative state was found to be stable in the gap.", "Counting from the valence-band top, the study from r²SCAN's energies, in the same gap, has (+2/+1) at 0.96 eV; (+1/0) at 1.39 eV.", "At a charge of +2, it has 4 Te at 2.43 to 2.46 Å and 4 Be at 2.96 Å. At a charge of +1, with one unpaired electron and 46% of the atoms' spin on one Zn, it has 4 Te at 2.43 to 2.52 Å and 1 Zn at 2.51 Å, and one Zn atom has moved 2.5 Å away from it. At a charge of 0, it has 4 Te at 2.45 to 2.53 Å and 1 Zn at 2.47 Å, and one Zn atom has moved 2.5 Å away from it.", "No run was made at a negative charge, since the search stops where PBEsol shows no level of the defect's own for more electrons, so such a state isn't ruled out. At charges of +2 and 0, six of the structures began with this Be exchanged with a nearby Zn, or in a further void, between cations. Low-lying results were relaxed at neighbouring charges too. The promising ones were relaxed with r²SCAN too, and were to count only where they lay over 0.05 eV below the best other structure. In VASP's runs with r²SCAN, those led to a lower structure than the rest of the search did, by 0.79 eV at +1 and 1.58 eV at 0. At +1 and 0 this Be has taken the place of one Zn, and lies 0.02 Å from that site. So the defect is there really Be on Zn's site, with an interstitial Zn 2.47 to 2.51 Å away. At +1 that Zn has 4 Be at 2.52 Å and 6 Te at 2.91 to 2.95 Å. No barrier between the forms was calculated, so a higher one may persist, with other levels. Not every stable charge has that form, and a level between two forms holds only in equilibrium, since the atoms have to change places. Once this Be has the site of one Zn, and that atom lies about 4.5 Å away or more, the two are taken as separate defects, and aren't counted here. Those may together cost less.", "HSE06 often makes so wide a gap too narrow, by a few tenths of an eV or, in the widest, by over 2 eV, so levels may lie further from one edge or both than is given, and one just inside the true gap may be missed."]}, "run_times": {"this_property": ["Our DFT code, r²SCAN single point (8 atoms, 54 k-points): 6 s on 4 vCPUs (AMD EPYC).", "Our DFT code, HSE06 single point (8 atoms, 54 k-points): 15 s on 16 vCPUs (AMD EPYC).", "Our DFT code, r²SCAN single point with band energies (8 atoms, 5×5×5 k-mesh, bands at 4 k-points): 8 s on 4 vCPUs (AMD EPYC).", "Our DFT code, r²SCAN DFPT Γ-point phonons, permittivity and Born charges with their ground state (8 atoms, 5×5×5 k-mesh, further k-points of its own for the field's response): 18 s on 16 vCPUs (AMD EPYC).", "pydefect, finite-size charge corrections, 17 runs: 1 to 4 s each on 4 vCPUs, summing to 39 s.", "Its runs, timed or not, include those on the perfect crystal, and the semilocal search for the defect's structures."]}}